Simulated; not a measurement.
{"formula": "Th3Al2", "space_group": "P4/mbm", "property": "relaxed structure and formation energy", "method": {"name": "r²SCAN", "program": "our DFT code", "known_error": "On alloys and other crystals with few anions or none in our tests, it missed measured formation enthalpies by 0.05 eV per atom and volumes by 1.5% on average. Its competing phases and elements may have used one too. Put on one zero, their energies agreed within 0.13 meV per atom in nine of ten, but about one magnetic run in fifty ended in another state."}, "notes": ["A learned potential took the relaxation's first steps, and DFT finished it. No distortion of lower symmetry was looked for, except any that an order of spins or orbitals brings, so the crystal may be unstable against one.", "The values with spin–orbit coupling rest on a further run, with no atom moved. All the others leave it out. In our tests on ThN and ThTe, the coupling raised the formation energy by 0.01 eV per atom in our DFT code, but by 0.06 and 0.03 in VASP.", "The hull is built from a list of measured and predicted phases of these elements, in the same method. Most of those were relaxed by a learned potential and then loosely by DFT, which in a few left the potential's cell as it was.", "In our tests the cohesive energies of Th to Cm missed by up to 1 eV per atom.", "The states at the Fermi level are averaged over about 0.1 eV.", "A label such as Th1 counts that element's sites, in the structure's order.", "The formation energy is relative to fcc Th and fcc Al.", "A real form can lie above another if it is made at high pressure or temperature. DFT can also misrank two forms, as r²SCAN puts rutile above anatase, and hcp Co above bcc.", "Thorium has no stable isotope, so this crystal is radioactive."], "structure": {"cell": {"a": 8.6, "c": 3.721}, "sites": [["Th", "2a", 0, 0, 0], ["Th", "4h", 0.1819, 0.6819, 0.5], ["Al", "4g", 0.3879, 0.8879, 0]], "relaxed_in": "r²SCAN", "before_relaxation": {"source": "a calculated one from the Materials Project", "space_group": "P4/mbm", "cell": {"a": 8.556, "c": 3.779}, "sites": [["Th", "2a", 0, 0, 0], ["Th", "4h", 0.1821, 0.6821, 0.5], ["Al", "4g", 0.3881, 0.8881, 0]]}}, "values": {"formation_energy_eV_per_atom": -0.251, "energy_above_hull_meV_per_atom": 54, "cohesive_energy_eV_per_atom": 5.25, "band_gap_eV": 0.0, "states_at_fermi_level_per_eV_per_atom": 1.26, "unenhanced_sommerfeld_coefficient_mJ_per_K2_per_mol_of_atoms": 2.98, "density_g_per_cm3": 9.05, "volume_Å3_per_atom": 27.52, "magnetic_order": "none", "formation_energy_with_spin_orbit_eV_per_atom": -0.269, "band_gap_with_spin_orbit_eV": 0.0, "states_at_fermi_level_with_spin_orbit_per_eV_per_atom": 1.25, "dimensions_of_bonding": 3, "is_polar": false, "nearest_neighbours_Å": {"Al–Al": 2.73, "Th–Al": 3.12}, "neighbours": {"Th1": "4 Al at 3.47 Å and 10 Th (8 at 3.66 and 2 at 3.72 Å)", "Th2": "6 Al (2 at 3.12 and 4 at 3.20 Å) and 6 Th (4 at 3.66 and 2 at 3.72 Å)", "Al": "1 Al at 2.73 Å and 8 Th (2 at 3.12, 4 at 3.20 and 2 at 3.47 Å)"}, "lowest_mixture_of_other_formulas": [{"formula": "Th2Al", "space_group": "I4/mcm", "share_of_atoms": 0.8, "formation_energy_eV_per_atom": -0.256, "structure_is_from": "the Materials Project"}, {"formula": "ThAl2", "space_group": "P6/mmm", "share_of_atoms": 0.2, "formation_energy_eV_per_atom": -0.5, "structure_is_from": "the Materials Project"}], "energy_above_that_mixture_meV_per_atom": 54}, "measured": ["The measured melting point is 1574 K (quoted by Li et al., Journal of Nuclear Materials, 2010).", "Measured: band gap 0 eV (tetragonal, a metal, no gap).", "Measured: density 9.02 g/cm³ (tetragonal, powder, X-ray density).", "Measured: density 8.98 g/cm³ (tetragonal, powder, experimental density)."], "notes_on_the_results": {"notes": ["Another structure of this formula, one built by analogy with a form of Zr₃Al₂, in space group P4_2/mnm, lies 18 meV per atom below the crystal. That structure has a formation energy of −0.269 eV per atom and 27.3 Å³ per atom, and is listed with 20 atoms in its primitive cell. On its own mesh of k-points, that structure's gap is zero in r²SCAN.", "The relaxed crystal is itself among the listed phases, one from the Materials Project, and the Materials Project or the COD lists a sample in its space group.", "No lower state came from starting with parallel or opposed spins. The first, coarse run had moments, which died in the relaxation."]}, "run_times": {"relaxation_and_ground_state": ["Our DFT code, r²SCAN single point, 6 runs (10 atoms): from 12 s (192 k-points, light settings) to 24 s (192 k-points, spin-polarised, light settings) on 4 vCPUs (AMD EPYC), summing to 2.0 min.", "Our DFT code, r²SCAN single point, 4 runs (spin-polarised, light settings): from 10 s (10 atoms, 192 k-points) to 27 s (20 atoms, 96 k-points) on 16 vCPUs (AMD EPYC), summing to 71 s.", "Our DFT code, r²SCAN relaxation, 3 runs (10 atoms): from 14 s (350 k-points, 5 steps) to 20 s (160 k-points, spin-polarised, 6 steps) on 16 vCPUs (AMD EPYC), summing to 53 s.", "Our DFT code, r²SCAN single point with band energies (10 atoms, 192 k-points, bands at 109 k-points): 11 s on 16 vCPUs (AMD EPYC).", "Our DFT code, r²SCAN single point with density of states (10 atoms, 64 k-points, 512-point k-mesh for the density of states): 14 s on 4 vCPUs (AMD EPYC).", "Our DFT code, r²SCAN+SOC single point with density of states (10 atoms, 64 k-points, 512-point k-mesh for the density of states): 23 s on 16 vCPUs (AMD EPYC).", "Together these used 51 vCPU-minutes."]}}